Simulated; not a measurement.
{"formula": "Sr2CaSnTe4", "space_group": "P2/m", "property": "surface energy and band edges", "of": {"face": "(1 1 1)", "termination": "Sr2CaSnTe4, with Sr2CaSnTe4 at 3.26 Å beneath it as cut"}, "method": {"name": "r²SCAN+rVV10 on a slab, with HSE06 for the band edges that are marked so", "program": "dft", "known_error": "In our tests on ten faces, ionisation energies were on average 0.4 eV off in HSE06 and 0.8 in r²SCAN, and up to 1.1 and 1.7 too low (MgO), and seven faces' affinities 0.3 and 0.4 eV off on average, and up to 0.9 and 1.2; the surface energy is untested."}, "notes": ["The cut breaks 4.7 Sr–Te (3.31 to 3.32 Å), 2.4 Ca–Te (3.21 Å) and 2.4 Sn–Te (3.21 Å) bonds per nm², for the two new faces together.", "The slab is bare and stoichiometric. A learned potential (PET-OMat) chose its cut and starting positions, from which r²SCAN+rVV10 relaxed it, with its middle held. A reconstruction may have been missed.", "The values leave out spin–orbit coupling.", "The remaining notes are on the crystal's structure and ground state.", "The gap in r²SCAN+rVV10 is typically 20 to 30% too narrow, by our tests."], "structure": {"cell": {"a": 7.985, "b": 4.603, "c": 8.001, "beta": 109.37}, "sites": [["Sr", "1a", 0, 0, 0], ["Sr", "1f", 0, 0.5, 0.5], ["Ca", "1e", 0.5, 0.5, 0], ["Sn", "1g", 0.5, 0, 0.5], ["Te", "2m", 0.2627, 0, 0.7546], ["Te", "2n", 0.2622, 0.5, 0.2529]], "relaxed_in": "r²SCAN+rVV10", "starting_structure": "a calculated one from the Alexandria database", "slab": {"atoms": 48, "thickness_A": 19.6, "surface_cell": {"a": 9.22, "b": 9.23, "gamma": 90.0}}}, "values": {"surface_energy_J_per_m2": 0.4, "ionisation_energy_eV": 4.46, "electron_affinity_eV": 2.53, "ionisation_energy_hse06_eV": 4.61, "electron_affinity_hse06_eV": 2.34, "gap_at_face_eV": 1.93, "tensile_surface_stress_averaged_over_directions_N_per_m": 0.5, "outer_atoms_move_out_from_slab_middle_A": {"Te": 0.02, "Sr": -0.06, "Sn": -0.16, "Ca": -0.17}}, "ground_state": {"method": "r²SCAN+rVV10", "program": "dft", "energy_above_hull_meV_per_atom": 35, "magnetic_order": "none"}, "run_times": {"this_property": ["The learned potential PET-OMat, first guess at the structure, which DFT may not use (8 atoms): 7 s on 4 vCPUs (Intel Xeon).", "The learned potential PET-OMat, screening and relaxations of candidate slabs, 3 runs (at most 128 atoms): from 16 s (1 face) to 2.5 min (14 faces) on 16 vCPUs (AMD EPYC), summing to 3.2 min.", "r²SCAN+rVV10 relaxation in a fixed cell, 6 runs (cell with vacuum): from 15 s (32 atoms, 4 k-points, 4 steps) to 53 s (48 atoms, 6 k-points, 4 steps) on 16 vCPUs (AMD EPYC), summing to 3.0 min.", "r²SCAN+rVV10 single point, 8 runs (cell with vacuum): from 12 s (32 atoms, 4 k-points) to 36 s (48 atoms, 9 k-points) on 16 vCPUs (AMD EPYC), summing to 2.6 min.", "r²SCAN+rVV10 single point, 5 runs: from 12 s (8 atoms, 60 k-points) to 24 s (16 atoms, 36 k-points) on 4 vCPUs (AMD EPYC), summing to 93 s.", "r²SCAN+rVV10 single point with band energies, 3 runs (cell with vacuum): from 37 s (24 atoms, 15 k-points, bands at 18 k-points) to 2.1 min (48 atoms, 9 k-points, bands at 14 k-points) on 16 vCPUs (AMD EPYC), summing to 3.5 min.", "r²SCAN+rVV10 single point with band energies (8 atoms, 45 k-points, bands at 1 k-point): 10 s on 4 vCPUs (AMD EPYC).", "HSE06 single point with band energies (8 atoms, 45 k-points, bands at 7 k-points): 19 s on 16 vCPUs (AMD EPYC).", "HSE06 single point, 3 runs (cell with vacuum): from 26 s (16 atoms, 6 k-points) to 82 s (32 atoms, 4 k-points) on 16 vCPUs (AMD EPYC), summing to 2.8 min.", "Together these used 4.2 vCPU-hours.", "These runs were for 3 cuts of its faces together."]}}